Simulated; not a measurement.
{"material": "amorphous SiO₂/largely crystalline HfO₂ with an oxide layer of 50% Be and 50% V", "family": "dipole layers between amorphous silica and largely crystalline hafnia", "design": {"dopant": "V", "codopant": "Be", "share": 50}, "added_cations_1e14_per_cm2": {"Be": 3.63, "V": 3.63}, "method": "Learned potentials made this structure. NEP89 quenched the two films, and PET-MAD relaxed them, and then, with every mass set to 25 u, melted the middle of the stack at 5000 K, held it at 3200 K for 4.5 ps, cooled it to 1400 K in 9 ps and then to 100 K, and relaxed it. r²SCAN at 500 eV (PAW, Γ point, dipole correction) then relaxed it for up to 12 steps, towards 0.12 eV/Å. Atoms tagged 0 stayed where the potentials put them, and those tagged 2 moved as one body. The undoped stacks' and crystalline oxides' values were calculated beforehand in the DFT code, with the same PAW files. A threshold shift is the vacuum step of a blank, which is the same stack with a layer of HfO₂, less this stack's.", "check_against_measurements": "This method missed its check: for six elements, differences between mean shifts were 0.32 V off, where 0.25 was allowed and predicting no change gives 0.44. That supports a large change's direction, and not its size. The other quantities are unchecked. No measured shift was compared for Be. No measured shift was compared for V.", "limits": "There is no silicon channel, gate metal or fixed charge, and the layer was put at the interface by hand. The potentials have no explicit long-range electrostatics. PET-MAD's energies favour large dipoles more than r²SCAN's do, so it probably exaggerates differences between layers. The slab's free faces can set its gap. The melt's height is fixed by an assumed volume for each oxide, which the added thickness mostly repeats.", "note": "This is one small glass. Its step scatters from glass to glass by 0.6 to 1.2 V, depending on the layer, so only the mean of many is a prediction. A state's shares are as the DFT code divides it among the atoms, and another division would give other shares.", "zero_of_the_shifts": "The blank only adds HfO₂ to HfO₂, which should shift nothing, yet its vacuum step lies 0.26 ± 0.05 V from that of the stack with no layer, for an unknown cause. So the zero of these shifts is unsure by about that much, and those from the blank were mostly more negative than the measured ones.", "threshold_shift_of_all_cells_V": {"mean": 0.004, "standard_error": 0.084, "cells": 123, "mean_from_the_stack_with_no_layer": 0.261}, "r2SCAN": {"vacuum_step_hafnia_less_silica_eV": -1.061, "slab_gap_eV": 1.452, "highest_filled_state_shares": {"Si": 0.01, "O": 0.94, "Hf": 0.04, "Be": 0.0, "V": 0.01}, "lowest_empty_state_shares": {"Si": 0.01, "O": 0.25, "Hf": 0.0, "Be": 0.0, "V": 0.74}, "threshold_shift_V": -0.914, "largest_force_left_eV_per_angstrom": 0.078, "dopants": {"Be": {"effective_coordination_number": 3.14, "oxygen_bond_angstrom": 1.557, "share_of_its_oxygens_on_Si": 0.54, "share_of_its_oxygens_on_Hf": 0.38}, "V": {"effective_coordination_number": 3.42, "oxygen_bond_angstrom": 1.703, "share_of_its_oxygens_on_Si": 0.23, "share_of_its_oxygens_on_Hf": 0.38}}, "Si_O_Si_bridges": 42, "oxygens_on_one_Si": 12, "O_O_bonds": 0}, "structure_from_the_learned_potentials": {"cell_angstrom": [10.5, 10.5, 29.0], "elements": "Si Si O O O Si O Si Si O O Si O O Si O O O O O O Si O O Si Si Si Si O O O Si O O O O Si O Si O O O O O Si O O O Si O O Si O Si O O Si O O O Si O Si O O O O O Si O Si O O O O Hf O Hf O Hf O O Hf O Hf Hf O O Hf O O O Hf O Hf O Hf O O O Hf O Hf O Hf Hf O Hf O O O O O O O O O O O O Hf O O O O Hf Hf O O Hf O O O Hf Hf Hf O Hf O O Hf O O O Be O O O O V O O V Be O O O O O O Be O V V Be O", "tags": "0110110001000111101101101011110110011101111111001001001110100000110001002121111122221222211212122111112211122121112121212212121212222122211122111111111111111111111111", "positions_angstrom": [[5.265, 9.789, 6.316], [7.405, 5.899, 9.314], [7.39, 2.087, 18.078], [4.364, 3.748, 6.721], [8.483, 5.397, 10.452], [9.691, 8.102, 13.592], [2.082, 4.79, 7.372], [4.171, 7.804, 8.33], [0.012, 1.104, 7.043], [3.036, 8.963, 11.84], [4.382, 6.175, 8.049], [0.307, 8.926, 6.052], [2.952, 1.602, 7.526], [0.279, 2.435, 18.202], [9.103, 9.261, 11.092], [8.455, 4.32, 13.241], [5.268, 7.584, 12.049], [5.263, 8.869, 7.694], [6.49, 2.87, 11.008], [9.233, 0.306, 10.701], [6.665, 4.502, 8.842], [3.739, 7.533, 11.479], [1.792, 2.926, 9.272], [0.81, 10.486, 6.155], [9.703, 1.614, 11.493], [8.231, 9.89, 6.288], [7.961, 8.709, 15.764], [6.201, 8.378, 10.98], [2.662, 3.517, 12.051], [9.235, 2.802, 10.486], [0.596, 0.721, 8.541], [9.812, 5.201, 13.193], [9.522, 6.7, 12.776], [3.448, 6.298, 5.68], [4.139, 8.991, 5.39], [9.437, 8.291, 9.849], [3.762, 10.211, 11.021], [8.948, 1.756, 12.947], [2.056, 1.378, 8.859], [3.172, 6.083, 11.902], [10.075, 9.107, 12.382], [6.43, 8.906, 16.103], [6.526, 7.186, 9.866], [5.038, 4.187, 12.805], [9.673, 4.325, 10.319], [3.799, 0.982, 12.045], [1.498, 8.148, 5.26], [10.365, 4.466, 8.848], [8.289, 2.853, 13.95], [6.758, 9.815, 5.63], [2.825, 8.132, 7.471], [5.745, 3.495, 9.744], [8.307, 6.558, 8.141], [2.994, 7.885, 5.863], [3.77, 7.74, 9.867], [2.884, 0.329, 9.797], [3.813, 4.57, 11.754], [8.932, 0.849, 6.68], [7.58, 8.94, 11.537], [9.318, 9.075, 5.362], [3.603, 5.219, 6.941], [0.397, 2.699, 6.933], [4.455, 2.186, 7.328], [5.073, 0.924, 6.491], [4.466, 4.38, 10.286], [0.1, 4.543, 11.787], [5.297, 2.321, 8.727], [10.45, 8.149, 7.47], [1.056, 3.74, 8.041], [5.279, 9.718, 10.592], [9.045, 8.014, 8.299], [8.076, 9.159, 7.721], [2.09, 5.714, 23.68], [1.973, 7.135, 20.127], [9.085, 5.714, 23.676], [9.286, 8.802, 18.32], [5.515, 4.63, 20.02], [3.816, 6.259, 19.65], [4.339, 10.385, 17.829], [7.307, 0.619, 19.636], [9.078, 2.905, 23.736], [2.084, 0.464, 23.686], [0.336, 1.756, 23.314], [0.34, 0.502, 21.73], [9.002, 3.348, 18.501], [9.092, 9.593, 22.216], [9.09, 0.466, 23.688], [0.336, 3.229, 21.928], [3.837, 7.004, 23.312], [2.026, 0.265, 13.824], [0.202, 10.27, 17.97], [5.587, 8.154, 23.739], [7.301, 5.944, 19.655], [5.583, 0.464, 23.672], [0.107, 6.536, 16.274], [7.345, 0.497, 21.73], [2.088, 4.342, 22.209], [9.13, 4.602, 20.101], [2.123, 1.873, 19.804], [2.105, 9.838, 20.003], [5.734, 3.272, 18.402], [5.512, 9.854, 20.103], [9.083, 4.34, 22.21], [7.323, 5.75, 21.73], [0.275, 6.108, 19.587], [3.912, 0.745, 19.544], [3.992, 4.875, 14.957], [5.58, 4.344, 22.213], [2.09, 2.906, 23.737], [5.767, 7.108, 19.252], [2.087, 8.156, 23.738], [8.684, 7.448, 16.644], [1.995, 4.659, 19.93], [5.652, 1.872, 19.869], [7.342, 8.475, 21.927], [9.048, 1.873, 19.925], [5.583, 5.712, 23.691], [9.233, 9.859, 20.094], [3.825, 0.495, 21.725], [3.568, 7.974, 18.595], [5.588, 9.586, 22.209], [5.58, 2.904, 23.737], [8.938, 7.147, 19.582], [3.838, 8.471, 21.919], [3.877, 2.481, 18.172], [3.832, 1.755, 23.306], [2.108, 3.365, 18.381], [3.834, 3.218, 21.911], [7.354, 4.66, 18.131], [7.337, 7.004, 23.314], [0.34, 8.475, 21.917], [0.342, 5.752, 21.725], [7.33, 3.224, 21.918], [0.359, 0.856, 19.655], [0.34, 7.008, 23.308], [2.089, 9.592, 22.211], [3.842, 5.748, 21.728], [5.429, 8.783, 17.901], [1.666, 3.591, 16.319], [2.148, 6.605, 16.128], [7.333, 1.758, 23.308], [9.092, 8.154, 23.74], [3.66, 5.073, 17.93], [10.404, 5.032, 17.832], [1.157, 3.308, 12.126], [0.531, 1.233, 15.75], [6.644, 2.708, 13.851], [8.229, 8.484, 14.191], [1.139, 2.85, 13.788], [0.473, 2.854, 15.365], [0.818, 1.8, 11.68], [0.209, 7.934, 14.809], [2.588, 1.572, 13.199], [2.308, 8.447, 19.338], [9.066, 2.905, 15.38], [0.466, 7.562, 18.052], [5.59, 3.317, 16.213], [0.012, 5.099, 14.649], [3.798, 2.191, 14.477], [8.958, 9.896, 16.32], [6.185, 3.227, 12.396], [4.796, 7.072, 16.507], [4.941, 3.428, 14.707], [3.652, 5.935, 16.348], [10.26, 0.15, 16.538], [7.35, 9.495, 18.422]]}, "structure_after_r2SCAN": {"cell_angstrom": [10.5, 10.5, 29.0], "elements": "Si Si O O O Si O Si Si O O Si O O Si O O O O O O Si O O Si Si Si Si O O O Si O O O O Si O Si O O O O O Si O O O Si O O Si O Si O O Si O O O Si O Si O O O O O Si O Si O O O O Hf O Hf O Hf O O Hf O Hf Hf O O Hf O O O Hf O Hf O Hf O O O Hf O Hf O Hf Hf O Hf O O O O O O O O O O O O Hf O O O O Hf Hf O O Hf O O O Hf Hf Hf O Hf O O Hf O O O Be O O O O V O O V Be O O O O O O Be O V V Be O", "tags": "0110110001000111101101101011110110011101111111001001001110100000110001002121111122221222211212122111112211122121112121212212121212222122211122111111111111111111111111", "positions_angstrom": [[5.265, 9.789, 6.316], [7.393, 5.905, 9.308], [7.079, 2.096, 18.1], [4.364, 3.748, 6.721], [8.464, 5.394, 10.44], [9.46, 8.076, 13.61], [2.082, 4.79, 7.372], [4.171, 7.804, 8.33], [0.012, 1.104, 7.043], [3.017, 8.972, 11.836], [4.382, 6.175, 8.049], [0.307, 8.926, 6.052], [2.952, 1.602, 7.526], [-0.03, 2.428, 18.216], [9.093, 9.254, 11.082], [8.304, 4.237, 13.174], [5.261, 7.608, 12.043], [5.263, 8.869, 7.694], [6.451, 2.89, 11.027], [9.301, 0.289, 10.691], [6.665, 4.502, 8.842], [3.731, 7.551, 11.48], [1.791, 2.924, 9.272], [0.81, 10.486, 6.155], [9.683, 1.61, 11.501], [8.231, 9.89, 6.288], [7.69, 8.71, 15.741], [6.175, 8.401, 10.958], [2.58, 3.571, 12.06], [9.234, 2.797, 10.484], [0.596, 0.721, 8.541], [9.619, 5.178, 13.196], [9.249, 6.668, 12.811], [3.448, 6.298, 5.68], [4.139, 8.991, 5.39], [9.439, 8.276, 9.849], [3.732, 10.232, 11.035], [8.869, 1.707, 12.925], [2.056, 1.378, 8.859], [3.154, 6.108, 11.889], [9.976, 9.044, 12.419], [6.16, 8.905, 16.088], [6.511, 7.191, 9.857], [4.966, 4.208, 12.824], [9.654, 4.327, 10.316], [3.712, 1.009, 12.053], [1.498, 8.148, 5.26], [10.365, 4.466, 8.848], [8.14, 2.784, 13.912], [6.758, 9.815, 5.63], [2.825, 8.132, 7.471], [5.728, 3.503, 9.748], [8.307, 6.558, 8.141], [2.994, 7.885, 5.863], [3.778, 7.749, 9.865], [2.866, 0.329, 9.798], [3.76, 4.584, 11.752], [8.932, 0.849, 6.68], [7.55, 8.994, 11.475], [9.318, 9.075, 5.362], [3.603, 5.219, 6.941], [0.397, 2.699, 6.933], [4.455, 2.186, 7.328], [5.073, 0.924, 6.491], [4.431, 4.372, 10.287], [0.012, 4.566, 11.823], [5.297, 2.321, 8.727], [10.45, 8.149, 7.47], [1.056, 3.74, 8.041], [5.246, 9.746, 10.601], [9.045, 8.014, 8.299], [8.076, 9.159, 7.721], [1.769, 5.739, 23.692], [1.668, 7.15, 20.137], [8.765, 5.739, 23.688], [8.97, 8.81, 18.327], [5.201, 4.658, 20.034], [3.517, 6.272, 19.659], [4.05, 10.4, 17.83], [6.99, 0.636, 19.645], [8.758, 2.93, 23.748], [1.764, 0.489, 23.698], [0.016, 1.781, 23.326], [0.02, 0.527, 21.742], [8.697, 3.349, 18.526], [8.771, 9.618, 22.228], [8.77, 0.49, 23.7], [0.015, 3.253, 21.94], [3.517, 7.029, 23.324], [1.88, 0.241, 13.767], [-0.102, 10.267, 17.986], [5.266, 8.179, 23.751], [6.994, 5.956, 19.67], [5.262, 0.488, 23.684], [-0.173, 6.521, 16.31], [7.024, 0.522, 21.742], [1.768, 4.366, 22.221], [8.821, 4.623, 20.113], [1.81, 1.882, 19.829], [1.802, 9.842, 20.007], [5.42, 3.284, 18.422], [5.201, 9.875, 20.11], [8.762, 4.364, 22.222], [7.003, 5.775, 21.742], [-0.029, 6.123, 19.606], [3.605, 0.753, 19.55], [3.775, 4.836, 14.956], [5.26, 4.369, 22.225], [1.769, 2.931, 23.749], [5.474, 7.122, 19.236], [1.767, 8.181, 23.75], [8.39, 7.446, 16.629], [1.698, 4.682, 19.929], [5.338, 1.898, 19.889], [7.021, 8.499, 21.939], [8.735, 1.891, 19.95], [5.262, 5.737, 23.703], [8.917, 9.872, 20.097], [3.505, 0.52, 21.737], [3.266, 7.974, 18.591], [5.267, 9.61, 22.221], [5.259, 2.929, 23.749], [8.627, 7.16, 19.577], [3.518, 8.496, 21.931], [3.57, 2.484, 18.183], [3.512, 1.78, 23.318], [1.799, 3.359, 18.419], [3.514, 3.243, 21.924], [7.051, 4.669, 18.152], [7.016, 7.028, 23.326], [0.02, 8.499, 21.929], [0.021, 5.776, 21.737], [7.009, 3.249, 21.93], [0.045, 0.861, 19.666], [0.02, 7.033, 23.32], [1.768, 9.617, 22.223], [3.521, 5.772, 21.74], [5.126, 8.793, 17.882], [1.411, 3.574, 16.362], [1.871, 6.531, 16.164], [7.012, 1.783, 23.32], [8.772, 8.179, 23.752], [3.436, 5.063, 17.929], [10.114, 5.026, 17.855], [1.088, 3.372, 12.197], [0.322, 1.186, 15.751], [6.504, 2.636, 13.846], [7.995, 8.509, 14.164], [1.042, 2.862, 13.834], [0.281, 2.81, 15.37], [0.792, 1.836, 11.731], [-0.047, 7.893, 14.842], [2.439, 1.557, 13.161], [2.006, 8.452, 19.338], [8.886, 2.86, 15.353], [0.165, 7.569, 18.057], [5.392, 3.295, 16.212], [-0.217, 5.072, 14.664], [3.639, 2.175, 14.454], [8.689, 9.894, 16.303], [6.097, 3.228, 12.414], [4.508, 7.074, 16.469], [4.772, 3.417, 14.699], [3.399, 5.901, 16.342], [10.004, 0.131, 16.545], [7.041, 9.515, 18.421]]}, "run_times": ["melt and quench of 2 cells with the learned potential PET-MAD, 64 runs (166 atoms): 1,975 to 5,824 s each on 4 vCPUs (AMD EPYC, Intel Xeon).", "r²SCAN relaxation, 127 runs (166 atoms): 112 to 1,187 s each on 16 vCPUs (AMD EPYC, Intel Xeon).", "HSE06 single point, 4 runs (166 atoms): 580 to 856 s each on 16 vCPUs (AMD EPYC, Intel Xeon)."]}